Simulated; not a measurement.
{"formula": "Ti2Co2Cu2GaAl", "space_group": "P-4m2", "property": "magnetic moments under pressure", "method": {"name": "r²SCAN, from cells of slightly less and more volume with the shape and atoms relaxed, at 0 K", "program": "dft", "known_error": "In our tests of r²SCAN on three strongly magnetic metals, the net moment's fall with pressure was within 12% of the measured one in two of them, but three times too small in YFe₂, and in 29 crystals whose d ln m/d ln V was 1 or more, another meta-GGA found no magnetic order in half, and typically differed by a factor of two in the rest."}, "notes": ["The remaining notes are on the crystal's structure and ground state.", "r²SCAN puts the magnetic metals Cr, Fe and Co too low in energy beside many of their compounds, so one that has been made can seem unstable, most of all where that element is among its competing phases.", "r²SCAN can give a metal moments that are too large, or that the real one lacks, and can choose the wrong order."], "structure": {"cell": {"a": 4.183, "c": 5.915}, "sites": [["Ti", "1a", 0, 0, 0], ["Ti", "1c", 0.5, 0.5, 0.5], ["Co", "2g", 0, 0.5, 0.2509], ["Cu", "2g", 0, 0.5, 0.7492], ["Ga", "1b", 0.5, 0.5, 0], ["Al", "1d", 0, 0, 0.5]], "relaxed_in": "r²SCAN", "starting_structure": "a calculated one from the Open Quantum Materials Database"}, "values": {"log_moment_slope_with_log_volume": 1.51, "hydrostatic_bulk_modulus_GPa": 155}, "ground_state": {"method": "r²SCAN", "program": "dft", "energy_above_hull_meV_per_atom": 68, "magnetic_order": "antiferromagnetic"}, "notes_on_the_results": {"notes": ["With 2% less and more volume (steps of 0.02 in ln V), and the shape and atoms relaxed, in the same magnetic order, the pressure changes by +3.23 and −2.96 GPa, which is a bulk modulus of 155 GPa. Each 1% of volume changes a by 0.33% and c by 0.34%.", "The integral of the spin density's size, which is 0.44 μB per atom, changes by −3.07% when squeezed and by +2.97% when stretched, so d ln m/d ln V is 1.51."]}, "run_times": {"this_property": ["r²SCAN relaxation in a fixed cell, 5 runs (32 atoms, 6×6×6 k-mesh, spin-polarised): from 55 s (1 step) to 3.1 min (2 steps) on 16 vCPUs, summing to 9.5 min."]}}